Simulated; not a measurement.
{"formula": "Rb3NaAu2Sb2", "space_group": "Pm", "property": "spin–orbit splittings at the band edges", "method": {"name": "r²SCAN with spin–orbit coupling", "program": "dft", "known_error": "In our tests on 11 semiconductors with no atom heavier than tellurium, r²SCAN's split-off energies were typically 5% under the measured ones (in Carrier and Wei, arXiv:cond-mat/0403409), while its gaps are usually too narrow, and its spin splittings have had only one test against measurement (Sakano et al., arXiv:1205.3005)."}, "notes": ["The bands, and so the gap, were made self-consistent with spin–orbit coupling, with no atom moved.", "Coordinates of k are in the reciprocal axes of the conventional cell.", "The remaining notes are on the crystal's structure and ground state.", "Without spin–orbit coupling, a narrow gap in r²SCAN+rVV10 of a compound of Sb, Te, Hg or Tl can be too wide as well as too narrow."], "values": {"r²SCAN_gap_without_the_coupling_eV": 1.05, "r²SCAN_gap_with_the_coupling_eV": 0.99, "valence_top_at": "near k = (0.44, 0.01, −0.49)", "conduction_bottom_at": "near k = (0, 0.02, 0)", "valence_spin_splitting_meV": 5, "valence_spin_splitting_coefficient_α_eV_Å": 0.11, "conduction_spin_splitting_meV": 23, "conduction_spin_splitting_coefficient_α_eV_Å": 0.58}, "structure": {"cell": {"a": 6.261, "b": 6.495, "c": 6.967, "beta": 107.13}, "sites": [["Rb", "1a", 0, 0, 0], ["Rb", "1a", 0.3713, 0, 0.6853], ["Rb", "1b", 0.0696, 0.5, 0.3126], ["Na", "1b", 0.7129, 0.5, 0.6291], ["Au", "2c", 0.5314, 0.2508, 0.1733], ["Sb", "1a", 0.7909, 0, 0.4424], ["Sb", "1b", 0.3089, 0.5, 0.8789]], "relaxed_in": "r²SCAN+rVV10", "starting_structure": "a calculated one from the Open Quantum Materials Database"}, "ground_state": {"method": "r²SCAN+rVV10", "program": "dft", "energy_above_hull_meV_per_atom": 27, "magnetic_order": "none"}, "notes_on_the_results": {"notes": ["Without the coupling, neither edge is a threefold level that lies clear of the other bands, so no split-off energy is given.", "Spins at the valence edge: the band's two branches lie 4.6 meV apart. The edge lies 0.058 Å⁻¹ from the zone-boundary point k = (0.5, 0, −0.5), where time reversal makes them meet, and under 1 meV higher than the band there. Near that point they part by 2αk, with a linear coefficient α of 0.11 eV Å along [0 1 0], under 0.05 along [2 0 1], and next to nothing at right angles to both. The edge was found in a direction in which α is under 0.05 eV Å. The spins keep mostly to one axis, roughly along [2 0 3]. Their component along it makes up 91% of their squared length, with each direction of k weighted by its splitting squared. Rashba's pattern makes up 26% of the spins' squared length, with the same weights.", "Spins at the conduction edge: the band's two branches lie 23 meV apart. The edge lies 0.020 Å⁻¹ from Γ, where time reversal makes them meet, and 3.0 meV lower than the band there. Near Γ they part by 2αk, with a linear coefficient α of 0.58 eV Å along [0 1 0], 0.17 roughly along [3 0 2], and next to nothing at right angles to both. The spins keep mostly to one axis, roughly along [3 0 −1]. Their component along it makes up 92% of their squared length, with each direction of k weighted by its splitting squared. Rashba's pattern makes up 64% of the spins' squared length, with the same weights."]}, "run_times": {"this_property": ["r²SCAN single point, 2 runs (8 atoms): 15 s (36 k-points) and 39 s (150 k-points) on 4 vCPUs (Intel Xeon).", "r²SCAN single point with band energies, 2 runs (8 atoms, 36 k-points): 24 s (bands at 20 k-points) and 44 s (bands at 86 k-points) on 4 vCPUs (Intel Xeon).", "r²SCAN+SOC single point with band energies (8 atoms, 36 k-points, with a search for the band edges over many further k-points): 28 s on 16 vCPUs (AMD EPYC).", "Together these used 16 vCPU-minutes."]}}